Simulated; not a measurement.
{"formula": "Sr(BH4)2", "space_group": "Pbcn", "property": "band gap", "method": {"name": "HSE06, without phonons or spin–orbit coupling, but for the values that name the coupling", "program": "dft"}, "notes": ["HSE06's band edges were sought on its k-mesh, at points where the ground state's bands lie at or near their edges, and where its own levels pointed to a narrower gap. So a place that symmetry doesn't fix is usually taken from those bands, and is only rough.", "Coordinates of k are in the reciprocal axes of the conventional cell."], "values": {"band_gap_eV": 7.11, "gap_type": "indirect", "valence_top_at": "Γ", "conduction_bottom_at": "near k = (0, 0, 0.37)", "least_direct_gap_eV": 7.26, "least_direct_gap_at": "near k = (0, 0, 0.17)", "band_gap_with_spin_orbit_eV": 7.11}, "structure": {"cell": {"a": 6.759, "b": 8.523, "c": 7.744}, "sites": [["Sr", "4c", 0, 0.1335, 0.25], ["B", "8d", 0.2105, 0.1529, 0.5765], ["H", "8d", 0.0358, 0.1166, 0.5823], ["H", "8d", 0.2068, 0.3934, 0.2072], ["H", "8d", 0.2079, 0.4044, 0.9513], ["H", "8d", 0.2095, 0.2956, 0.5654]], "relaxed_in": "r²SCAN", "starting_structure": "a calculated one from the Materials Cloud three-dimensional crystals database, as copied in the data set Massive Atomic Diversity"}, "ground_state": {"method": "r²SCAN", "program": "dft", "energy_above_hull_meV_per_atom": 0, "band_gap_eV": 6.31, "magnetic_order": "none"}, "notes_on_the_results": {"notes": ["Spin–orbit coupling doesn't change the gap in r²SCAN on this structure, and so is taken not to change HSE06's."], "on_the_method": {"known_error": "In our tests on 19 crystals other than halides to which it gave over 6 eV, HSE06 missed the measured gap, mostly an edge of absorption, by 0.65 eV on average, and was usually too narrow."}}, "run_times": {"this_property": ["HSE06 single point with band energies (44 atoms, 3×3×3 k-mesh, bands at 11 k-points): 21 s on 16 vCPUs (AMD EPYC).", "r²SCAN+SOC single point with band energies (44 atoms, 24 k-points, with a search for the band edges over many further k-points): 15 s on 16 vCPUs (AMD EPYC).", "Together these used 9.6 vCPU-minutes.", "Of these, the runs added for a study of the band edges with spin–orbit coupling (methods run: r²SCAN+SOC) used 4.0 vCPU-minutes.", "A calculation may also rest on runs that weren't added for it."]}}